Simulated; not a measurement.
{"formula": "Cu5Zn4Te3O18", "space_group": "C2/c", "property": "band gap and magnetic moments under pressure", "method": {"name": "r²SCAN, from cells of slightly less and more volume with the shape and atoms relaxed, at 0 K", "program": "dft", "known_error": "In our tests of r²SCAN on nine mostly stiff crystals without moments, the gap's dE/d ln V was on average 1.0 eV from the measured one and its dE/dP 7 meV per GPa, though a soft crystal's error per GPa can be many times that, and those tests say nothing of a magnet's slopes."}, "notes": ["The slopes leave out spin–orbit coupling, which can change them.", "The remaining notes are on the crystal's structure and ground state.", "r²SCAN can choose the wrong magnetic order, or give one to a crystal that really has none."], "caution": "The crystal's structure or ground state is in some doubt; see the notes after the results.", "structure": {"cell": {"a": 14.851, "b": 8.805, "c": 10.348, "beta": 96.44}, "sites": [["Cu", "4e", 0, 0.1672, 0.25], ["Cu", "8f", 0.1511, 0.1664, 0.7642], ["Cu", "8f", 0.1641, 0.3054, 0.0518], ["Zn", "8f", 0.0188, 0.343, 0.5355], ["Zn", "8f", 0.2024, 0.1362, 0.419], ["Te", "4a", 0, 0, 0], ["Te", "8f", 0.1573, 0.4907, 0.2995], ["O", "8f", 0.0714, 0.1532, 0.4198], ["O", "8f", 0.0709, 0.1717, 0.9498], ["O", "8f", 0.0752, 0.011, 0.6625], ["O", "8f", 0.0739, 0.4942, 0.4268], ["O", "8f", 0.0976, 0.3298, 0.1989], ["O", "8f", 0.0984, 0.35, 0.6945], ["O", "8f", 0.2175, 0.3327, 0.8864], ["O", "8f", 0.2364, 0.3508, 0.4005], ["O", "8f", 0.2482, 0.4705, 0.1691]], "relaxed_in": "r²SCAN", "starting_structure": "a calculated one from the Materials Project"}, "values": {"gap_slope_with_pressure_meV_per_GPa": -8.4, "gap_slope_with_log_volume_eV": 1.11, "least_direct_gap_slope_with_log_volume_eV": 1.08, "log_moment_slope_with_log_volume": 0.04, "hydrostatic_bulk_modulus_GPa": 132}, "ground_state": {"method": "r²SCAN", "program": "dft", "energy_above_hull_meV_per_atom": 31, "band_gap_eV": 0.79, "band_gap_with_spin_orbit_eV": 0.78, "magnetic_order": "antiferromagnetic", "kind_of_order_is_decided_in_this_method": false}, "notes_on_the_results": {"notes": ["With 2% less and more volume (steps of 0.02 in ln V), and the shape and atoms relaxed, in the same magnetic order, the pressure changes by +2.80 and −2.49 GPa, which is a bulk modulus of 132 GPa. Each 1% of volume changes a by 0.45%, b by 0.18% and c by 0.36%, and the angles too.", "The r²SCAN gap changes by −22 meV when squeezed and by +22 meV when stretched, so dE/d ln V is 1.11 eV and dE/dP is −8.4 meV per GPa.", "The least direct gap changes by −22 meV when squeezed and by +21 meV when stretched, so its dE/d ln V is 1.08 eV and its dE/dP is −8.2 meV per GPa.", "The integral of the spin density's size, which is 0.17 μB per atom, changes by −0.08% when squeezed and by +0.08% when stretched, so d ln m/d ln V is 0.04.", "The remaining notes are on the crystal's structure and ground state.", "The magnetic order is undecided, since the lowest states are too close to rank with confidence.", "Without a U, the gap in r²SCAN of a compound with moments on an open d shell can be several times too narrow."]}, "run_times": {"this_property": ["r²SCAN relaxation in a fixed cell, 7 runs (60 atoms, 60 k-points, spin-polarised): from 4.6 min (4 steps) to 8.9 min (6 steps) on 16 vCPUs (Intel Xeon), summing to 48 min.", "r²SCAN single point with band energies, 3 runs (60 atoms, 60 k-points, bands at 31 k-points, spin-polarised): 3.1 to 4.0 min each on 16 vCPUs (Intel Xeon), summing to 10 min.", "Together these used 16 vCPU-hours."]}}